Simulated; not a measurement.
{"formula": "Ti2Ta2Mo3", "space_group": "C2/m", "property": "electric field gradients and quadrupole couplings", "method": {"name": "r²SCAN", "program": "dft", "known_error": "In our tests on 74 crystals, 83 quadrupole couplings of various elements lay typically 10% from the measured ones, and within 25% four times in five, though small ones can be far off."}, "notes": ["The gradients are for atoms at rest. Vzz is the tensor's principal value of largest size. A coupling is the size of eQVzz/h, for the isotope's tabulated quadrupole moment Q (Stone, IAEA, INDC(NDS)-0833, 2021). A site's number counts its element's sites in the structure's order.", "Spin–orbit coupling is left out, which can move the gradients at and beside Ta. In our tests it moved some heavy elements' by next to nothing, and Bi's in Bi₂Se₃ by over half."], "caution": "Some of these results are doubtful; see the notes after them.", "structure": {"cell": {"a": 9.723, "b": 4.463, "c": 5.357, "beta": 97.17}, "sites": [["Ti", "4i", 0.2784, 0, 0.1622], ["Ta", "4i", 0.421, 0, 0.7187], ["Mo", "2a", 0, 0, 0], ["Mo", "4i", 0.137, 0, 0.5803]], "relaxed_in": "r²SCAN", "starting_structure": "a calculated one from the Alexandria database"}, "values": {"sites": {"Ti": {"Vzz_1e21_V_per_m2": -0.87, "asymmetry": 0.12, "Vzz_axis": "at 88° to its shortest bond (to Mo)", "isotope": "49Ti", "quadrupole_coupling_size_MHz": 5.17, "highest_NQR_line_MHz": 1.11}, "Ta": {"Vzz_1e21_V_per_m2": -3.96, "asymmetry": 0.44, "isotope": "181Ta", "quadrupole_coupling_size_MHz": 304, "highest_NQR_line_MHz": 63.8}, "Mo1": {"Vzz_1e21_V_per_m2": -1.78, "asymmetry": 0.71, "isotope": "95Mo", "quadrupole_coupling_size_MHz": 0.945, "highest_NQR_line_MHz": 0.262}, "Mo2": {"Vzz_1e21_V_per_m2": 1.93, "asymmetry": 0.35, "isotope": "95Mo", "quadrupole_coupling_size_MHz": 1.03, "highest_NQR_line_MHz": 0.302}}}, "ground_state": {"method": "r²SCAN", "program": "dft", "energy_above_hull_meV_per_atom": 28, "magnetic_order": "none"}, "notes_on_the_results": {"notes": ["At Ta, Mo1 and Mo2, a coarser mesh of k-points may change the gradient by up to a quarter, or by 0.04 × 10²¹ V/m² where it is small."]}, "run_times": {"this_property": ["r²SCAN single point with electric field gradients, 2 runs (7 atoms): 18 s (1,764 k-points) and 32 s (3,240 k-points) on 16 vCPUs (AMD EPYC)."]}}